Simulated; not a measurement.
{"formula": "NH4LiBeF4", "space_group": "Pna2_1", "property": "effective masses", "method": {"name": "r²SCAN without spin–orbit coupling or phonons, as the bare bands' conductivity masses, averaged over each edge's carriers at 300 K", "program": "The DFT code and BoltzTraP2 26.3.1", "known_error": "We have no test on bands as narrow as its holes', whose masses depend strongly on the functional, and whose real carriers often hop as small polarons, while in our tests the electrons' masses of 12 semiconductors were 8% off HSE06's."}, "notes": ["A carrier's mass is the harmonic mean over directions.", "The distance to the next band is the least at one k-point, among the states within 0.1 eV of the edge.", "A density-of-states mass gives the effective density of states at 300 K, and can lie under the conductivity mass where a band isn't parabolic.", "Values are capped at 50 mₑ. A heavier mass is only rough, and the interpolation's noise can make it far too light.", "The remaining notes are on the crystal's structure and ground state.", "The gap in r²SCAN is typically 20 to 30% too narrow, by our tests."], "structure": {"cell": {"a": 8.693, "b": 8.954, "c": 5.108}, "sites": [["Li", "4a", 0.1906, 0.0856, 0], ["Be", "4a", 0.201, 0.9148, 0.5002], ["N", "4a", 0.0029, 0.7338, 0.0108], ["H", "4a", 0.002, 0.2321, 0.3202], ["H", "4a", 0.0103, 0.8254, 0.1298], ["H", "4a", 0.0953, 0.3245, 0.559], ["H", "4a", 0.0988, 0.6681, 0.0414], ["F", "4a", 0.0218, 0.909, 0.4978], ["F", "4a", 0.2395, 0.2698, 0.1224], ["F", "4a", 0.2421, 0.4322, 0.7123], ["F", "4a", 0.2454, 0.5529, 0.1609]], "relaxed_in": "r²SCAN", "starting_structure": "a calculated one from the Materials Cloud three-dimensional crystals database, as copied in the data set Massive Atomic Diversity"}, "values": {"electron_mass_mₑ": 0.66, "electron_masses_by_direction_mₑ": {"along c": 0.64, "along b": 0.65, "along a": 0.68}, "electron_density_of_states_mass_mₑ": 0.65, "effective_density_of_conduction_states_at_300_K_per_cm3": 1.3e+19, "conduction_bottom_at": "Γ", "distance_to_the_next_conduction_band_eV": 1.28, "hole_mass_mₑ": 19, "hole_masses_by_direction_mₑ": {"along a": 7.6, "along b": "over 50", "along c": "over 50"}, "hole_density_of_states_mass_mₑ": 15, "effective_density_of_valence_states_at_300_K_per_cm3": 1.5e+21, "valence_top_at": "Γ", "distance_to_the_next_valence_band_eV": 0.0}, "ground_state": {"method": "r²SCAN", "program": "dft", "energy_above_hull_meV_per_atom": 0, "magnetic_order": "none"}, "notes_on_the_results": {"notes": ["Holes, whose edge lies at Γ: 7.61 mₑ along a, 62 along b and 75 along c, with a harmonic mean of 18.6. Their density-of-states mass, with all bands and valleys, is 15.4 mₑ. At the edge's own wavevector, the next band lies 0.04 eV lower. Among the states within 0.1 eV of the edge, that vertical distance falls to zero."]}, "run_times": {"this_property": ["r²SCAN single point with band energies, 5 runs (44 atoms, 24 k-points): from 16 s (bands at 35 k-points) to 42 s (bands at 320 k-points) on 16 vCPUs (AMD EPYC), summing to 2.9 min.", "BoltzTraP2, band interpolation and Boltzmann transport (44 atoms, 13 bands, 276 irreducible k-points): 5 s on 4 vCPUs (AMD EPYC).", "Together these used 46 vCPU-minutes."]}}